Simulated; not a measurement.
{"fragment": "SiHCl2", "formula": "SiHCl2", "face": "ScSi(010)", "about": "Part of a network of reactions for the thermal atomic layer deposition of ScSi on itself. The slab was cut from the crystal at rev-vdW-DF2's lattice (a = 3.975, b = 9.870, c = 3.658 Å), and is 7.6 Å thick, with its lowest 50% of atoms held and Sc and Si outermost. In rev-vdW-DF2 it had the lowest surface energy of 26 endings of 9 low-index faces that aren't polar, each in its smallest cell, at chemical potentials midway between those of the film's equilibria with its two neighbouring solids. In rev-vdW-DF2's tests of this slab with Cl, CO and an adatom, a finer k-mesh than the energies' moved an energy of adsorption by up to 0.01 eV (0.6%), a wider cell (where the site was the same) by 0.007 eV (0.3%), and more held layers by 0.02 eV (1.1%), where the percentages are of those energies' mean size. Its low work function can bring the program's warning of density in the vacuum, but 7.5 Å more vacuum moved the energies of HN(CH₃)₂, CH₃ and Br by at most 0.001 eV (0.1% of their binding).", "method": "Plane-wave PAW DFT. rev-vdW-DF2 made the structures and vibrations, from starts that learned potentials proposed, and r²SCAN+rVV10, optB88-vdW and RPBE are single points on those structures. optB88-vdW is close kin to rev-vdW-DF2, so their agreement shows little, and RPBE has no dispersion, so it binds large fragments too weakly. A star marks what is adsorbed. Each fragment is alone in its cell on a clean face, where a film that grows is crowded and rough. Energies are electronic, with no zero-point energy unless they say so. The slab is Sc32Si32, with its lowest 32 atoms held, in a cell of 1.16 nm² by 25 Å, with a dipole correction. Its k-mesh is 2×2 shifted for structures and 3×3 for energies, which are extrapolated from a Gaussian smearing of 0.2 eV. Each energy had a search for lower electronic states. rev-vdW-DF2's also tested for a magnet, and the other methods have spin only where it found one. Free molecules and solids were relaxed in rev-vdW-DF2 too, in cells and meshes of their own, and each method has one cutoff for them and the slab. Atoms count as bonded within 1.22 times the sum of their covalent radii plus 0.1 Å, and hollows of different stacking aren't told apart. Wavenumbers are with the slab held still, so by the reduced mass the stretch of a bond to one of its atoms is too low, by up to about half where that atom is much the lighter.", "search": "The learned potential PET-MAD relaxed 112 starts, which were made by docking it at random sites. It then tried 64 changes to the lowest. Another learned potential relaxed 144 more starts. DFT relaxed 6 of the proposed structures.", "known_errors": ["Against 9 binding energies of H, O and small molecules on Ru, Rh and Ir, derived from measurements, the mean absolute error was 0.33 eV (29% of the mean size) in rev-vdW-DF2, 0.49 (43%) in r²SCAN+rVV10, 0.33 (29%) in optB88-vdW and 0.29 (25%) in RPBE. In rev-vdW-DF2, all of them were too strong. RPBE's error is mostly that of NH₃ and two alkanes, which it binds too weakly or not at all. In rev-vdW-DF2, 7 differences between them of over 0.2 eV (0.61 on average) were 25% off, and 100% had the right sign. So rev-vdW-DF2 missed our pass mark (0.2 eV and 25%, with differences under 50% off and 85% right in sign). Trends between faces are barely tested. No measured case had a halogen, a precursor or a large ligand, or was on Mo or a compound.", "A random 75 early fragments were searched again, about three times as hard and from another seed. In rev-vdW-DF2 that found a state over 0.1 eV lower (3% of a mean formation energy) in 6 of them, by at most 0.8 eV. The larger ones among them had had about 50 to 65 starts on PET-MAD, where later ones have 112."], "first_starts_that_became_something_else_on_PET-MAD": {"SiH* + 2 Cl*": 47, "SiHCl* + Cl*": 23}, "run_times": ["a search for a fragment's poses with the learned potential PET-MAD (68 atoms): 449 s on 16 vCPUs (Intel Xeon).", "relaxations with a learned potential, and not DFT (68 atoms): 23 s on one shared H100.", "rev-vdW-DF2 relaxation of a slab, 7 runs (64 to 68 atoms): 66 to 481 s each on 16 vCPUs (AMD EPYC, Intel Xeon).", "rev-vdW-DF2 single point on a slab, with a search for lower electronic states, 2 runs (64 atoms): 26 to 242 s each on 16 vCPUs (AMD EPYC, Intel Xeon).", "r²SCAN+rVV10 single point on a slab, with a search for lower electronic states (64 atoms): 99 s on 16 vCPUs (AMD EPYC).", "optB88-vdW single point on a slab, with a search for lower electronic states (64 atoms): 34 s on 16 vCPUs (AMD EPYC).", "RPBE single point on a slab, with a search for lower electronic states (64 atoms): 48 s on 16 vCPUs (Intel Xeon)."]}